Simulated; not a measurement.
{"formula": "CsNdTa2O7", "space_group": "P4/mmm", "property": "large polarons", "method": {"name": "r²SCAN, by Fröhlich's model and Feynman's solution of it, from the band masses, the Born charges and the vibrations at Γ", "program": "our DFT code", "known_error": "In our tests on six simple semiconductors and halides, the electrons' coupling lay within 20% of the value that follows from measurements in five (listed by Devreese, arXiv:cond-mat/0004497) and was half of it in CuCl (whose measured phonon we took from memory), and holes, edges of d or f bands and compounds of Pb, Bi or Po weren't tested; none of those tests used our PAW files with 4f in the core."}, "notes": ["Spin–orbit coupling is left out. Where an edge is made of the levels of Ta, other than s levels, it can change that carrier's mass severalfold, and the other values change with the mass.", "With 4f held in the core, the band edges are those of the other electrons, and the real crystal may have a 4f level between them.", "Masses are in electron masses, at the polar phonons' energy from each band edge, and α is the Fröhlich coupling. The model leaves out short-range forces, which can trap a carrier whatever its α.", "The remaining notes are on the crystal's structure and ground state.", "Nd is calculated as trivalent, with its 4f electrons held in the core, so their moment and levels are left out. Its PAW file is pslibrary's, regenerated with an added f projector that was set by agreement with VASP.", "The gap in r²SCAN is usually too narrow, but the 4f levels that are left out, above all Pr's and Tb's, can really lie inside a wide gap, and make the real one narrower still.", "The ground state's values with spin–orbit coupling are our DFT code's without it, plus the changes that VASP finds in r²SCAN, since our DFT code can't add it with our PAW files that hold 4f electrons in the core."], "caution": "Some of these results are doubtful; see the notes after them.", "values": {"electron_frohlich_coupling": null, "electron_polaron_binding_meV": null, "electron_polaron_mass_m_e": null, "hole_frohlich_coupling": null, "hole_polaron_binding_meV": null, "hole_polaron_mass_m_e": null, "mean_longitudinal_polar_phonon_meV": null}, "structure": {"cell": {"a": 3.882, "c": 11.376}, "sites": [["Cs", "1a", 0, 0, 0], ["Nd", "1b", 0, 0, 0.5], ["Ta", "2h", 0.5, 0.5, 0.3036], ["O", "1d", 0.5, 0.5, 0.5], ["O", "2h", 0.5, 0.5, 0.1467], ["O", "4i", 0, 0.5, 0.3417]], "relaxed_in": "r²SCAN", "starting_structure": "a calculated one from the Open Quantum Materials Database"}, "ground_state": {"method": "r²SCAN", "program": "our DFT code", "energy_above_hull_meV_per_atom": 32, "magnetic_order_without_4f_moments": "none"}, "notes_on_the_results": {"notes": ["A vibration at Γ is imaginary, at 39i cm⁻¹, so the crystal would distort. That vibration's kinetic energy is 73% Nd and 19% O.", "ε∞ is 3.95. What follows is for the undistorted crystal, and leaves out any vibration that stays imaginary with the long wave's own field. By the others, 1/ε∞ − 1/ε₀, as a mean over directions, is 0.285, which is over 1/ε∞, as it can be only in an unstable crystal. The longitudinal polar modes that screen most lie between 5 and 99 meV. One mean stands for them only roughly. Of all this, only ε∞ counts as a value.", "Electrons, at Γ: the conductivity mass is 0.54, and α uses ⟨√m⟩² = 0.73. Summed over the polar modes, α is 7.52, and with a mean phonon of 24 meV the length √(ħ/2mω) is 14.7 Å. The polaron is bound by 214 meV, and its mass is 130. With the band's anisotropy, the coupling is taken to add to the polaron's mass as α = 11.56 would in a round band. By direction and band, the masses run from about 0.33 to 12 or more, so one mass stands for them only roughly. The polaron's binding and mass are unsure, since so strongly coupled a carrier may well trap itself and hop, which a large polaron's model doesn't describe. None of these numbers for the electrons counts as a value, since the crystal would distort.", "Holes, at M: the conductivity mass is 2.3, and α uses ⟨√m⟩² = 2.4, over 2 bands. Summed over the polar modes, α is 12.79, and with a mean phonon of 26 meV the length √(ħ/2mω) is 7.8 Å. The polaron is bound by 529 meV, and its mass is 2400. With the band's anisotropy, the coupling is taken to add to the polaron's mass as α = 15.85 would in a round band. The bands' mixing, which is left out, would make the polaron heavier. By direction and band, the masses run from about 0.53 to 16 or more, so one mass stands for them only roughly. The polaron's binding and mass are unsure, since so strongly coupled a carrier may well trap itself and hop, which a large polaron's model doesn't describe. None of these numbers for the holes counts as a value, since the crystal would distort."]}, "run_times": {"this_property": ["Our DFT code, r²SCAN DFPT Γ-point phonons, permittivity and Born charges with their ground state (11 atoms, 100 k-points, 400-point k-mesh for the field's response in a reduced basis, 1,536-point k-mesh for the sum of the electric susceptibility): 3.1 min on 16 vCPUs (AMD EPYC).", "Our DFT code, r²SCAN single point with band energies, 4 runs (11 atoms, 50 k-points): from 7 s (bands at 3 k-points) to 12 s (bands at 49 k-points) on 4 vCPUs (AMD EPYC), summing to 38 s.", "Together these used 52 vCPU-minutes."]}}